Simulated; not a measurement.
{"formula": "Hf4Co", "space_group": "I4/m", "property": "magnetic ground state among collinear orders", "method": {"name": "r²SCAN", "program": "dft", "known_error": "On metals of V to Ni other than oxides and halides in our tests, it told rightly whether a magnet has a net moment or is an antiferromagnet in 82 of 96, made strong magnets' net moments 14% too large on average, and gave moments to 13 of 22 that have no magnetic order. Its competing phases and elements may have used any of our builds. Put on one zero, their energies agreed within 0.13 meV per atom in nine of ten, but about one magnetic run in fifty ended in another state."}, "notes": ["The moments are spins alone, and a site's is that within a sphere whose radius is about 0.4 of its atom's shortest bond.", "The values with spin–orbit coupling rest on a further run, with no atom moved and the spins started along c. All the others leave it out.", "The polarisation is averaged over about 0.1 eV.", "Moments that are too large can reverse the polarisation's sign, as they do in iron.", "r²SCAN puts the magnetic metals Cr, Fe and Co too low in energy beside many of their compounds, so one that has been made can seem unstable, most of all where that element is among its competing phases.", "In our tests r²SCAN made most magnetic metals' net moments too large, a few by over half. A weak moment can be several times too large, and even a large one may not be real."], "caution": "Some of these results are doubtful; see the notes after them.", "values": {"magnetic_order": "ferromagnetic", "kind_of_order_is_decided_in_this_method": true, "net_moment_μB_per_formula_unit": 1.44, "magnetisation_T": 0.17, "site_moments_μB": {"Co": 1.49}, "spin_polarisation_at_fermi_level_percent": 11, "with_spin_orbit": {"sizes_of_spin_moments_μB": {"Co": 1.49}, "net_spin_moment_μB_per_formula_unit": 1.49}, "without_it_on_the_same_k_points": {"sizes_of_spin_moments_μB": {"Co": 1.49}, "net_spin_moment_μB_per_formula_unit": 1.5}, "list_of_orders": [{"order": "parallel spins", "energy_meV_per_magnetic_atom": 0}, {"order": "spins opposed in none of the Co–Co pairs at 3.21 Å and half at 5.78 Å", "energy_meV_per_magnetic_atom": 12.6}, {"order": "spins opposed in none of the Co–Co pairs at 3.21 Å and 3/4 at 5.78 Å", "energy_meV_per_magnetic_atom": 19.5}, {"order": "spins opposed in none of the Co–Co pairs at 3.21 Å and all at 5.78 Å", "energy_meV_per_magnetic_atom": 27}, {"order": "spins opposed in all of the Co–Co pairs at 3.21 Å and half at 5.78 Å", "energy_meV_per_magnetic_atom": 47}]}, "structure": {"cell": {"a": 7.852, "c": 3.208}, "sites": [["Hf", "8h", 0.2273, 0.4179, 0], ["Co", "2a", 0, 0, 0]], "relaxed_in": "r²SCAN", "starting_structure": "a calculated one from the Alexandria database"}, "ground_state": {"method": "r²SCAN", "program": "dft", "energy_above_hull_meV_per_atom": 71}, "notes_on_the_results": {"notes": ["By their coarse meshes of k-points, the list's energies can be several meV off.", "This is the lowest state found from eight collinear starts. The list's distances and energies, per Co, are from rougher runs with fewer k-points, on the structure to which parallel spins first relaxed. With the two compared states relaxed and with the full k-points, the best other state lies 4.7 meV per Co higher. The list leaves out further states, from +50 up.", "Parallel spins gain 7.1 meV per Co by a distortion that changes the crystal's symmetry, to which an opposed order led, and the comparison allows for that.", "A distortion to a lower symmetry strains the crystal by up to 2.5% and shifts atoms by up to 0.10 Å, which is averaged out in the structure that is given."]}}